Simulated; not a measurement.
{"material": "Cmmm BiTi₈O₇(010) on Pm-3m NiAl(110)", "family": "joints between two conductors", "design": {"substrate": "NiAl", "film": "BiTi8O7", "fit": 1}, "method": "One abrupt interface between two stoichiometric slabs in vacuum, at 0 K, with the film strained to the substrate. Indices are on the axes of each space group's standard setting. Each crystal was relaxed beforehand in r²SCAN+rVV10 in VASP. The learned potential PET-MAD ranked its faces and endings, and with D3 chose the arrangement, and but for magnetic metals and some other magnets set the film's thinning and inner displacements and each slab's far face, which DFT holds as they are. r²SCAN+rVV10 in our DFT code (PAW, 480 eV, dipole correction) relaxed up to 6 Å on each side of the interface, and the same atoms of each slab alone, for up to three pairs of endings. The values are those of the pair with the highest work of separation less the cost of its two cuts, which is the potential's less what the bare slabs gain in DFT.", "check_against_measurements": {"summary": "The works were compared with published values for 30 pairs. The 6 pairs of solid elements, whose values rest on estimated surface energies, were 0.27 J/m² off (root mean square), but the 24 of a metal on a carbide, nitride or boride, mostly measured as liquid drops and then raised by 28% (the median by which the solid metals' calculated surface energies exceed their liquids' measured surface tensions), were 1.3 J/m² too high on average, and their differences hardly beat predicting none (1.15 against 1.26 J/m²). The work functions of 41 faces, nearly all of elements, were 0.31 eV off, and 0.11 eV too low on average. Works between other compounds, and the distance, are unchecked. About a fifth of the library was added after this comparison: most of its magnets, ordered alloys and semimetals, every crystal of over 24 atoms, and those with Pr, Nd or a noble gas.", "properties": {"work of separation": {"bar": "missed, with an error in a change of 1.18 J/m², against a bar of 0.45 and 1.44 for predicting no change", "least_change_taken_as_resolved": "1.45 J/m²"}, "contact potential": {"bar": "missed, with an error in a change of 0.41 eV, against a bar of 0.30 and 0.82 for predicting no change", "least_change_taken_as_resolved": "0.45 eV"}}}, "warnings": ["Nothing tests whether the two crystals would react, or whether this interface could be grown. Other faces, endings or oxygen contents can give very different values."], "substrate": {"formula": "NiAl", "space_group": "Pm-3m", "lattice_lengths_A": [2.857, 2.857, 2.857], "face": "(110)", "cells_in_the_ending": 1, "outer_planes_before_relaxing": "NiAl, NiAl at 2.0 Å", "bare_work_function_eV": 4.91}, "film": {"formula": "BiTi8O7", "space_group": "Cmmm", "lattice_lengths_A": [7.797, 16.784, 3.012], "face": "(010)", "cells_in_the_ending": 1, "outer_planes_before_relaxing": "BiTi₂O, O₂ at 2.0 Å, Ti₂O at 2.9 Å", "note": "The lattice lengths are the unstrained crystal's, and the bare levels the strained film's.", "bare_work_function_eV": 3.13}, "fit": "4 cells of BiTi₈O₇(010) on 8 of NiAl(110), with [10-1] along [1-10], in 92.4 Å² and 224 atoms; the film is strained by +1.8% and −3.4% in the plane and +0.8% along its normal", "values": {"work_of_separation_J_per_m2": 1.85, "shortest_distance_across_A": 2.5, "contact_potential_eV": -1.78}, "standard_errors": {}, "definitions": {"work_of_separation_J_per_m2": "The energy to part the interface into two relaxed slabs, with the film still strained.", "shortest_distance_across_A": "The shortest distance between an atom of the substrate and one of the film.", "contact_potential_eV": "The film's work function less the substrate's, on the bare faces that join."}, "search": ["the learned potential PET-MAD, with D3's dispersion, relaxed 32 placings of 2 pairs of endings, and has a work of separation of 1.92 J/m² for this one", "NiAl ends, before relaxing and in one cell of its face, in NiAl, NiAl at 2.0 Å", "BiTi₈O₇ ends, before relaxing and in one cell of its face, in BiTi₂O, O₂ at 2.0 Å, Ti₂O at 2.9 Å"], "other_endings": ["in the same DFT with BiTi₈O₇ ending in O₂, Ti₂O at 0.9 Å, Ti at 1.4 Å, Ti at 3.0 Å, which ranks 0.96 J/m² behind: contact potential −0.70 eV and work of separation 0.90 J/m² (its joined cell's furthest atom, of Al, moved 0.39 Å)"], "bonding": "shortest distance across 2.50 Å (Ti–Ni, the film's atom first); contacts within 1.17 times their covalent radii and 0.7 Å of both atoms' shortest: Ti–Ni 10.8 per nm² at 2.50–3.29 Å, Bi–Ni 4.3 per nm² at 2.60–2.85 Å, Ti–Al 13.0 per nm² at 2.75–3.21 Å, Bi–Al 4.3 per nm² at 3.03–3.07 Å", "structure": {"cell_A": [[0.0, 8.082, 0.0], [-11.429, -4.041, 0.0], [0.0, 0.0, 40.96]], "symbols": "Ni Al Ni Al Ni Al Ni Al Ni Al Ni Al Ni Al Ni Al Ni Al Ni Al Ni Al Ni Al Ni Al Ni Al Ni Al Ni Al Ni Al Ni Al Ni Al Ni Al Ni Al Ni Al Ni Al Ni Al Ni Al Ni Al Ni Al Ni Al Ni Al Ni Al Ni Al Ni Al Ni Al Ni Al Ni Al Ni Al Ni Al Ni Al Ni Al Ni Al Ni Al Ni Al Ni Al Ni Al Ni Al Ni Al Ni Al Ni Al O O Ti Ti O Ti Ti O Ti Ti O O Bi Ti Ti O O O Ti Ti O Ti Ti O Ti Ti O O Bi Ti Ti O O O Ti Ti O Ti Ti O Ti Ti O O Bi Ti Ti O O O Ti Ti O Ti Ti O Ti Ti O O Bi Ti Ti O O O Ti Ti O Ti Ti O Ti Ti O O Bi Ti Ti O O O Ti Ti O Ti Ti O Ti Ti O O Bi Ti Ti O O O Ti Ti O Ti Ti O Ti Ti O O Bi Ti Ti O O O Ti Ti O Ti Ti O Ti Ti O O Bi Ti Ti O", "substrate_atoms": 96, "positions_from_the_learned_potential_A": [[-8.57, 2.02, 6.92], [-7.14, 0.0, 6.78], [-8.57, -0.0, 8.89], [-7.14, 2.02, 8.84], [-8.57, 2.02, 10.86], [-7.14, -0.0, 10.87], [-8.58, 0.01, 12.9], [-7.14, 2.02, 12.88], [-8.57, 2.02, 14.89], [-7.16, -0.0, 14.89], [-8.53, 0.04, 17.04], [-7.13, 2.03, 16.86], [-8.57, -2.02, 6.92], [-7.14, 4.04, 6.78], [-8.57, 4.04, 8.89], [-7.14, -2.02, 8.84], [-8.57, -2.02, 10.86], [-7.14, 4.04, 10.87], [-8.57, 4.04, 12.87], [-7.14, -2.02, 12.86], [-8.55, -2.03, 14.85], [-7.13, 4.06, 14.9], [-8.54, 4.04, 16.86], [-7.15, -2.0, 16.96], [-5.71, 2.02, 6.92], [-4.29, 0.0, 6.78], [-5.72, -0.0, 8.89], [-4.29, 2.02, 8.84], [-5.71, 2.02, 10.86], [-4.29, -0.0, 10.87], [-5.72, 0.01, 12.86], [-4.28, 2.03, 12.87], [-5.71, 2.04, 14.89], [-4.29, 0.0, 14.86], [-5.74, 0.02, 16.84], [-4.27, 2.0, 16.86], [-5.71, -2.02, 6.92], [-4.29, 4.04, 6.78], [-5.72, 4.04, 8.89], [-4.29, 6.06, 8.84], [-5.71, 6.06, 10.86], [-4.29, 4.04, 10.87], [-5.71, 4.04, 12.9], [-4.29, 6.06, 12.87], [-5.74, -1.99, 14.85], [-4.31, 4.06, 14.93], [-5.77, 4.03, 17.04], [-4.32, 6.13, 16.87], [-2.86, 2.02, 6.92], [-1.43, 0.0, 6.78], [-2.86, -0.0, 8.89], [-1.43, 2.02, 8.84], [-2.86, 2.02, 10.86], [-1.43, -0.0, 10.87], [-2.86, 0.0, 12.86], [-1.42, 2.03, 12.88], [-2.85, 2.04, 14.87], [-1.43, 0.01, 14.87], [-2.88, -0.01, 16.85], [-1.48, 2.01, 16.88], [-2.86, 6.06, 6.92], [-1.43, 4.04, 6.78], [-2.86, 4.04, 8.89], [-1.43, 6.06, 8.84], [-2.86, 6.06, 10.86], [-1.43, 4.04, 10.87], [-2.86, 4.05, 12.91], [-1.43, 6.06, 12.87], [-2.86, 6.06, 14.88], [-1.42, 4.05, 14.95], [-2.93, 4.15, 16.92], [-1.38, 6.1, 16.87], [-11.43, -2.02, 6.92], [-10.0, 4.04, 6.78], [-0.0, 8.08, 8.89], [-10.0, -2.02, 8.84], [-11.43, -2.02, 10.86], [-10.0, 4.04, 10.87], [-0.0, 0.01, 12.86], [-10.0, -2.01, 12.87], [-11.42, -2.01, 14.89], [-10.0, 4.05, 14.86], [-11.4, -4.01, 16.85], [-9.95, -2.07, 16.88], [-11.43, 2.02, 6.92], [-10.0, 0.0, 6.78], [-0.0, 4.04, 8.89], [-10.0, 2.02, 8.84], [-11.43, 2.02, 10.86], [-10.0, -0.0, 10.87], [-0.0, 4.04, 12.91], [-10.0, 2.02, 12.88], [-0.0, 6.05, 14.87], [-9.97, -0.01, 14.93], [-11.35, -0.09, 16.93], [-10.02, 2.06, 16.85], [-3.42, 0.91, 34.18], [-2.25, 6.34, 34.18], [-2.29, 2.27, 33.37], [-0.51, 5.99, 33.37], [-4.26, 3.12, 33.26], [-2.83, -0.41, 32.92], [-1.41, 4.13, 31.28], [-2.83, -0.42, 30.9], [-1.91, 1.39, 30.78], [-0.89, 6.86, 30.78], [-3.71, 1.86, 29.87], [-1.95, 5.39, 29.87], [-1.4, 0.08, 27.86], [-1.87, 5.38, 27.87], [-3.79, 1.86, 27.87], [-2.83, 3.62, 27.87], [-1.94, 5.35, 25.85], [-3.72, 1.89, 25.85], [-0.88, 6.85, 24.98], [-1.92, 1.4, 24.98], [-2.83, -0.42, 24.87], [-4.26, 3.11, 24.4], [-2.84, -0.41, 22.87], [-4.27, 3.12, 22.44], [-0.49, 5.96, 22.33], [-2.31, 2.3, 22.33], [-2.29, 6.42, 21.46], [-3.38, 0.84, 21.45], [-0.0, 4.64, 19.46], [-3.27, 0.75, 19.4], [-2.42, 6.46, 19.44], [-1.41, 0.08, 19.67], [-6.28, -0.1, 34.18], [-5.1, 5.33, 34.18], [-5.15, 1.26, 33.37], [-3.37, 4.98, 33.37], [-7.12, 2.11, 33.26], [-5.69, -1.42, 32.92], [-4.26, 3.12, 31.28], [-5.69, -1.43, 30.9], [-4.77, 0.38, 30.78], [-3.75, 5.85, 30.78], [-6.57, 0.85, 29.87], [-4.81, 4.38, 29.87], [-4.26, -0.93, 27.86], [-4.72, 4.37, 27.87], [-6.65, 0.85, 27.87], [-5.69, 2.61, 27.87], [-4.8, 4.34, 25.85], [-6.58, 0.88, 25.85], [-3.74, 5.84, 24.98], [-4.78, 0.39, 24.98], [-5.69, -1.43, 24.87], [-7.12, 2.1, 24.4], [-5.7, -1.41, 22.87], [-7.12, 2.11, 22.43], [-3.36, 4.94, 22.31], [-5.17, 1.28, 22.32], [-5.16, 5.41, 21.46], [-6.23, -0.17, 21.42], [-2.81, 3.61, 19.48], [-6.16, -0.22, 19.33], [-5.23, 5.44, 19.48], [-4.29, -0.91, 19.63], [-9.13, -1.11, 34.18], [-7.96, 4.32, 34.18], [-8.01, 0.25, 33.37], [-6.23, 3.97, 33.37], [-9.98, 1.1, 33.26], [-8.55, -2.43, 32.92], [-7.12, 2.11, 31.28], [-8.55, -2.44, 30.9], [-7.63, -0.63, 30.78], [-6.6, 4.84, 30.78], [-9.42, -0.16, 29.87], [-7.67, 3.37, 29.87], [-7.11, -1.94, 27.86], [-7.58, 3.36, 27.87], [-9.51, -0.16, 27.87], [-8.54, 1.6, 27.87], [-7.65, 3.33, 25.85], [-9.44, -0.13, 25.85], [-6.6, 4.83, 24.98], [-7.63, -0.62, 24.98], [-8.55, -2.44, 24.87], [-9.97, 1.09, 24.4], [-8.54, -2.45, 22.87], [-9.98, 1.1, 22.43], [-6.22, 3.93, 22.31], [-8.02, 0.28, 22.31], [-8.01, 4.38, 21.43], [-9.08, -1.2, 21.46], [-5.67, 2.63, 19.48], [-9.02, -1.23, 19.48], [-8.08, 4.41, 19.35], [-7.12, -1.94, 19.53], [-0.56, 1.92, 34.18], [-10.82, 3.31, 34.18], [-10.86, -0.76, 33.37], [-9.09, 2.96, 33.37], [-1.41, 4.13, 33.26], [-11.4, -3.44, 32.92], [-9.98, 1.1, 31.28], [-11.4, -3.45, 30.9], [-10.49, -1.64, 30.78], [-9.46, 3.83, 30.78], [-0.85, 2.87, 29.87], [-10.52, 2.36, 29.87], [-9.97, -2.95, 27.86], [-10.44, 2.35, 27.87], [-0.94, 2.87, 27.87], [-11.4, 0.59, 27.87], [-10.51, 2.32, 25.85], [-0.87, 2.9, 25.85], [-9.46, 3.82, 24.98], [-10.49, -1.63, 24.98], [-11.4, -3.45, 24.87], [-1.4, 4.12, 24.4], [-11.4, -3.46, 22.87], [-1.4, 4.13, 22.43], [-9.07, 2.93, 22.31], [-10.88, -0.73, 22.32], [-10.86, 3.37, 21.44], [-0.52, 1.83, 21.46], [-8.57, 1.57, 19.49], [-0.41, 1.78, 19.44], [-10.97, 3.45, 19.39], [-9.95, -2.96, 19.61]], "relaxed_positions_A": [[-8.57, 2.02, 6.92], [-7.14, 0.0, 6.78], [-8.57, -0.0, 8.89], [-7.14, 2.02, 8.84], [-8.57, 2.02, 10.86], [-7.14, 0.0, 10.87], [-8.58, 0.01, 12.91], [-7.14, 2.02, 12.89], [-8.58, 2.02, 14.92], [-7.17, 0.0, 14.91], [-8.48, 0.06, 17.08], [-7.13, 2.03, 16.85], [-8.57, -2.02, 6.92], [-7.14, 4.04, 6.78], [-8.57, 4.04, 8.89], [-7.14, -2.02, 8.84], [-8.57, -2.02, 10.86], [-7.14, 4.04, 10.87], [-8.57, 4.04, 12.88], [-7.14, -2.02, 12.86], [-8.55, -2.04, 14.85], [-7.12, 4.06, 14.91], [-8.54, 4.04, 16.88], [-7.15, -2.0, 16.98], [-5.71, 2.02, 6.92], [-4.29, 0.0, 6.78], [-5.72, -0.0, 8.89], [-4.29, 2.02, 8.84], [-5.71, 2.02, 10.86], [-4.29, 0.0, 10.87], [-5.71, 0.01, 12.87], [-4.28, 2.03, 12.89], [-5.7, 2.04, 14.91], [-4.28, 0.01, 14.88], [-5.75, 0.01, 16.86], [-4.27, 2.01, 16.88], [-5.71, -2.02, 6.92], [-4.29, 4.04, 6.78], [-5.72, 4.04, 8.89], [-4.29, 6.06, 8.84], [-5.71, 6.06, 10.86], [-4.29, 4.04, 10.87], [-5.7, 4.05, 12.91], [-4.28, 6.06, 12.88], [-5.74, -1.99, 14.86], [-4.31, 4.07, 14.96], [-5.8, 4.03, 17.09], [-4.33, 6.13, 16.9], [-2.86, 2.02, 6.92], [-1.43, 0.0, 6.78], [-2.86, -0.0, 8.89], [-1.43, 2.02, 8.84], [-2.86, 2.02, 10.86], [-1.43, 0.0, 10.87], [-2.85, -0.0, 12.87], [-1.43, 2.03, 12.89], [-2.86, 2.04, 14.9], [-1.43, 0.01, 14.9], [-2.88, -0.0, 16.89], [-1.48, 2.02, 16.92], [-2.86, 6.06, 6.92], [-1.43, 4.04, 6.78], [-2.86, 4.04, 8.89], [-1.43, 6.06, 8.84], [-2.86, 6.06, 10.86], [-1.43, 4.04, 10.87], [-2.85, 4.04, 12.93], [-1.43, 6.06, 12.89], [-2.86, 6.07, 14.91], [-1.42, 4.05, 15.0], [-2.95, 4.18, 16.97], [-1.37, 6.09, 16.91], [-11.43, -2.02, 6.92], [-10.0, 4.04, 6.78], [-0.0, 8.08, 8.89], [-10.0, -2.02, 8.84], [-11.43, -2.02, 10.86], [-10.0, 4.04, 10.87], [-0.01, 0.01, 12.87], [-10.0, -2.01, 12.88], [-11.41, -2.01, 14.92], [-10.0, 4.05, 14.88], [-11.4, -4.01, 16.89], [-9.94, -2.07, 16.91], [-11.43, 2.02, 6.92], [-10.0, 0.0, 6.78], [-0.0, 4.04, 8.89], [-10.0, 2.02, 8.84], [-11.43, 2.02, 10.86], [-10.0, 0.0, 10.87], [-0.0, 4.05, 12.93], [-10.0, 2.02, 12.89], [0.0, 6.06, 14.9], [-9.97, -0.01, 14.96], [-11.31, -0.13, 17.0], [-10.02, 2.05, 16.88], [-3.43, 0.89, 34.21], [-2.25, 6.33, 34.21], [-2.3, 2.26, 33.4], [-0.52, 5.98, 33.4], [-4.27, 3.11, 33.28], [-2.84, -0.43, 32.95], [-1.41, 4.12, 31.3], [-2.84, -0.43, 30.93], [-1.92, 1.38, 30.8], [-0.9, 6.85, 30.8], [-3.72, 1.85, 29.9], [-1.96, 5.38, 29.9], [-1.41, 0.07, 27.89], [-1.87, 5.37, 27.89], [-3.8, 1.85, 27.89], [-2.84, 3.61, 27.89], [-1.95, 5.34, 25.88], [-3.73, 1.87, 25.88], [-0.89, 6.84, 25.01], [-1.93, 1.39, 25.01], [-2.84, -0.43, 24.89], [-4.27, 3.1, 24.42], [-2.85, -0.43, 22.9], [-4.27, 3.1, 22.44], [-0.51, 5.94, 22.35], [-2.32, 2.29, 22.35], [-2.3, 6.39, 21.5], [-3.39, 0.83, 21.49], [-0.02, 4.63, 19.49], [-3.28, 0.77, 19.39], [-2.43, 6.45, 19.42], [-1.41, 0.07, 19.7], [-6.28, -0.12, 34.21], [-5.11, 5.32, 34.21], [-5.16, 1.25, 33.4], [-3.38, 4.97, 33.4], [-7.13, 2.1, 33.28], [-5.7, -1.44, 32.95], [-4.27, 3.11, 31.3], [-5.7, -1.44, 30.93], [-4.78, 0.37, 30.8], [-3.75, 5.84, 30.8], [-6.57, 0.84, 29.9], [-4.82, 4.36, 29.9], [-4.26, -0.94, 27.89], [-4.73, 4.36, 27.89], [-6.66, 0.84, 27.89], [-5.7, 2.6, 27.89], [-4.81, 4.33, 25.88], [-6.59, 0.86, 25.88], [-3.75, 5.83, 25.01], [-4.79, 0.38, 25.01], [-5.7, -1.44, 24.89], [-7.13, 2.09, 24.42], [-5.71, -1.43, 22.9], [-7.13, 2.09, 22.44], [-3.37, 4.93, 22.35], [-5.18, 1.28, 22.34], [-5.16, 5.39, 21.5], [-6.25, -0.18, 21.47], [-2.81, 3.59, 19.5], [-6.17, -0.21, 19.31], [-5.24, 5.41, 19.47], [-4.31, -0.91, 19.67], [-9.14, -1.13, 34.21], [-7.97, 4.31, 34.21], [-8.02, 0.24, 33.4], [-6.24, 3.96, 33.4], [-9.99, 1.09, 33.28], [-8.56, -2.45, 32.95], [-7.13, 2.1, 31.3], [-8.55, -2.45, 30.93], [-7.64, -0.64, 30.8], [-6.61, 4.83, 30.8], [-9.43, -0.17, 29.9], [-7.68, 3.35, 29.9], [-7.12, -1.95, 27.89], [-7.59, 3.35, 27.89], [-9.52, -0.18, 27.89], [-8.55, 1.59, 27.89], [-7.66, 3.32, 25.88], [-9.45, -0.15, 25.88], [-6.61, 4.82, 25.01], [-7.64, -0.64, 25.01], [-8.55, -2.45, 24.89], [-9.98, 1.08, 24.42], [-8.55, -2.46, 22.9], [-9.98, 1.08, 22.44], [-6.23, 3.91, 22.34], [-8.03, 0.28, 22.34], [-8.01, 4.37, 21.47], [-9.09, -1.2, 21.5], [-5.68, 2.62, 19.49], [-9.02, -1.22, 19.46], [-8.08, 4.4, 19.33], [-7.13, -1.95, 19.56], [-0.57, 1.9, 34.21], [-10.83, 3.3, 34.21], [-10.87, -0.77, 33.4], [-9.09, 2.95, 33.4], [-1.41, 4.12, 33.28], [-11.41, -3.46, 32.95], [-9.99, 1.09, 31.3], [-11.41, -3.46, 30.93], [-10.49, -1.65, 30.8], [-9.47, 3.82, 30.8], [-0.86, 2.86, 29.9], [-10.53, 2.34, 29.9], [-9.98, -2.96, 27.89], [-10.45, 2.34, 27.89], [-0.95, 2.86, 27.89], [-11.41, 0.58, 27.89], [-10.52, 2.31, 25.88], [-0.87, 2.88, 25.88], [-9.46, 3.81, 25.01], [-10.5, -1.65, 25.01], [-11.41, -3.46, 24.89], [-1.41, 4.11, 24.42], [-11.41, -3.47, 22.9], [-1.41, 4.11, 22.43], [-9.08, 2.91, 22.34], [-10.89, -0.74, 22.34], [-10.87, 3.35, 21.49], [-0.52, 1.84, 21.5], [-8.57, 1.57, 19.5], [-0.4, 1.77, 19.43], [-10.97, 3.42, 19.38], [-9.95, -2.98, 19.66]], "largest_force_eV_per_A": 0.024}, "run_times": ["structure search with the learned potential PET-MAD and D3 (224 atoms): 382 s on 16 vCPUs (AMD EPYC).", "r²SCAN+rVV10 relaxation of a slab in our DFT code, 5 runs (96 to 224 atoms): 46 to 1,141 s each on 16 vCPUs (AMD EPYC, Intel Xeon).", "r²SCAN+rVV10 single point of a slab in our DFT code, 2 runs (224 atoms): 276 to 302 s each on 60 vCPUs (AMD EPYC, Intel Xeon).", "r²SCAN+rVV10 single point of a slab in our DFT code, 3 runs (96 to 128 atoms): 53 to 234 s each on 16 vCPUs (AMD EPYC)."]}